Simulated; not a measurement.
{"formula": "Sr2CaAl2Sb4", "space_group": "C2/m", "property": "orbital make-up of the electronic states", "method": {"name": "r²SCAN+rVV10, with Löwdin's projections of the states", "program": "our DFT code", "known_error": "In our tests on 61 crystals, our DFT code and VASP agreed within 0.05 eV on a centre and 1 point on a share nine times in ten, but another choice of orbitals often changes a share by 10 to 60% of itself, and typically moves a centre by 0.1 eV, or by 0.3 for an early metal's d and 0.7 for a metal's p."}, "notes": ["Our DFT code projects the states on free atoms' orbitals, made orthogonal by Löwdin's method, and our own script averages over energy, so counts and shares are approximate.", "A shell's centre is the mean energy of the middle 80% of its filled states, over all its element's atoms, and its marks are the means around their 10% and 90% points. Its count includes its share of the bonds, so a formally empty shell has one too.", "Energies are from the Fermi level, and states are counted down to −17 eV. A shell may have gaps between its marks, so its centre is a mean and needn't be a level. Weight in a distant band can pull a mark far out, and the centre too.", "Densities of states are of both spins, and are converged to about 5%, except beside narrow peaks and in dips. Those at the Fermi level are averaged over about 0.1 eV, so beside a steep edge they take in its tail.", "The rest of the states lies in shells that aren't named, such as most elements' outer s, or in no orbital, as between the atoms. Most metals' empty p shells aren't projected on, so their neighbours' counts and shares take in part of that weight.", "The empty d shells of Sr and Ca are projected on for the shares, and not for the counts.", "The d shells of Sr and Ca are wide enough to take in part of the neighbours' states, so their weight at the Fermi level can be too high.", "These states are calculated without spin–orbit coupling, which would split Sb 5p."], "caution": "The crystal's structure or ground state is in some doubt; see the notes after the results.", "structure": {"cell": {"a": 16.458, "b": 4.36, "c": 8.012, "beta": 109.15}, "sites": [["Sr", "4i", 0.1232, 0, 0.5466], ["Ca", "2a", 0, 0, 0], ["Al", "4i", 0.3296, 0, 0.017], ["Sb", "4i", 0.2128, 0, 0.2039], ["Sb", "4i", 0.4792, 0, 0.266]], "relaxed_in": "r²SCAN+rVV10", "starting_structure": "a calculated one from the Alexandria database"}, "values": {"filled_shells": {"Al 3p": {"electrons_per_atom": 2.0, "centre_eV": null, "lower_mark_eV": null, "upper_mark_eV": -2.0}, "Sb 5s": {"electrons_per_atom": 1.6, "centre_eV": -9.32, "lower_mark_eV": -10.7, "upper_mark_eV": -5.1}, "Sb 5p": {"electrons_per_atom": 4.3, "centre_eV": -2.54, "lower_mark_eV": -5.0, "upper_mark_eV": -0.9}}, "states_at_the_fermi_level_per_eV_per_atom": 0.025, "mean_states_per_eV_per_atom_in_ranges_from_the_fermi_level": {"−1.5 to 0 eV": 0.35, "−0.3 to 0 eV": 0.066, "0 to 0.3 eV": 0.051, "0 to 1.5 eV": 0.33}, "shares_at_the_fermi_level_percent": {"Sb 5p": 53, "Sr 4d": 13, "Al 3p": 11, "Sb 5s": 3, "Ca 3d": 2, "the rest": 18}, "states_at_the_fermi_level_per_eV_per_atom_of_its_element": {"Sr 4d": 0.014, "Ca 3d": 0.005, "Al 3p": 0.013, "Sb 5s": 0.002, "Sb 5p": 0.029}}, "ground_state": {"method": "r²SCAN+rVV10", "program": "our DFT code", "energy_above_hull_meV_per_atom": 36, "magnetic_order": "none"}, "notes_on_the_results": {"notes": ["Part of Al 3p lies far down, among the s bands, which pull its lower mark down to −10.1 eV, and can pull its centre too, which comes out at −4.94 eV, so neither is given as a value.", "Within 1.5 eV of the Fermi level the density of states, per eV and atom and averaged over about 0.1 eV, is highest (0.78) at the upper end of that range. Within 1.5 eV of the Fermi level it is lowest (0.017) at +0.05 eV.", "The remaining notes are on the crystal's structure and ground state.", "The ground state's bands, in r²SCAN+rVV10, touch or overlap only slightly, and that functional can close a real gap."]}, "run_times": {"this_property": ["Our DFT code, r²SCAN+rVV10 single point with density of states, 2 runs (9 atoms, 405 k-points, 2,304-point k-mesh for the density of states): 60 to 68 s each on 16 vCPUs (AMD EPYC).", "Of these, the runs added for the analysis of the shells (methods run: r²SCAN+rVV10) used 18 vCPU-minutes.", "Of these, the runs added for the analysis of the Fermi level (methods run: r²SCAN+rVV10) used 16 vCPU-minutes.", "A calculation may also rest on runs that weren't added for it."]}}